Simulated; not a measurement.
{"formula": "Zr2Pd3Pt4", "space_group": "C2/m", "property": "optical response and colour of a metal", "method": {"name": "r²SCAN", "program": "dft", "known_error": "In our tests on 21 metals, its reflectance near 633 nm missed the measured one by 4 percentage points in the median, but by 19 to 28 in copper, TiN and AuAl₂, and in an earlier test by 38 in VN."}, "notes": ["The spectrum is that of independent particles, without local fields or spin–orbit coupling. The free electrons' damping isn't calculated, but taken as 0.1 eV. The transitions between bands are smeared by 0.1 eV, and their lifetimes, which would smooth peaks and dips, are left out.", "A reflectance is a flat surface's at normal incidence, and the colour is that of its mirror reflection in daylight. They and ε are means over polarisations. The film is free-standing and has that mean ε, and the sunlight is AM1.5G. The sphere is far smaller than the wavelength, and a value for a range is a mean over photon energy. The dip is the lowest clear local minimum from 390 to 750 nm, and its place is only rough.", "The lowest plasmon is taken as the first energy at which ε₁ rises through zero with an ε₂ under 2, or under 5 if that zero is sharp. The strongest peak of energy loss can lie far higher. Over 8 eV ε₁ often grazes zero, so the plasmon can be many eV wide, and another zero could have counted. Its energy hasn't been tested against measurement."], "values": {"unscreened_plasma_energy_of_free_electrons_eV": 3.25, "least_unscreened_plasma_energy_over_polarisations_eV": 2.9, "polarisation_of_plasmon_and_onset": "in the direction in which the crystal conducts best", "lowest_plasmon_eV": 21.22, "interband_onset_eV": null, "reflectance_percent": {"450 nm": 52, "550 nm": 54, "633 nm": 57, "650 nm": 57}, "permittivity_at_633_nm": {"ε1": 2.9, "ε2": 27}, "dip_in_reflectance": {"wavelength_nm": 400, "reflectance_percent": 50}, "interband_ε2": {"0.5 eV": 50, "0.75 eV": 40, "1 eV": 44, "1.25 eV": 35, "1.5 eV": 33, "2 eV": 26, "3 eV": 18, "5 eV": 9.8}, "colour_CIELAB": {"L*": 79, "a*": 1, "b*": 2, "C*": 2}, "sunlight_absorbed_by_an_opaque_piece_percent": 42, "daylight_through_a_10_nm_film_percent": 18, "width_of_hyperbolic_range_eV": 0.0, "absorption_of_a_small_sphere_in_water_um2_per_um3": {"400 to 700 nm": 11, "700 to 1350 nm": 3.8}, "mean_interband_ε2_from_800_to_2500_nm": 40}, "structure": {"cell": {"a": 9.049, "b": 4.028, "c": 8.439, "beta": 108.86}, "sites": [["Zr", "4i", 0.3311, 0, 0.7761], ["Pd", "2a", 0, 0, 0], ["Pd", "4i", 0.3373, 0, 0.4495], ["Pt", "4i", 0.0009, 0, 0.6652], ["Pt", "4i", 0.3343, 0, 0.1085]], "relaxed_in": "r²SCAN", "starting_structure": "a calculated one from the Alexandria database"}, "ground_state": {"method": "r²SCAN", "program": "dft", "energy_above_hull_meV_per_atom": 72, "magnetic_order": "none"}, "notes_on_the_results": {"notes": ["The free electrons' plasma energy is 3.25 eV (3.5 at 9° from a, 3.3 along b and 2.9 nearly perpendicular to the ab plane). The plasmon is given for light polarised in the direction in which the crystal conducts best. That polarisation's ε₁ first rises through zero at 0.52 eV, but with an ε₂ of 47 that is too damped to count as a plasmon. The lowest zero that is sharp, or has little loss, is the plasmon at 21.22 eV.", "For light polarised in the direction in which the crystal conducts best, the ε₂ of the transitions between bands is already over 1 at 0.3 eV, the lowest energy that is looked at, so no onset is given. A clear window, in which it stays under 1 just above the plasmon, is looked for only where the plasmon lies under 5 eV.", "At 633 nm, depending on the polarisation, the reflectance runs from 55 to 59%, a contrast of 5 points by the unrounded values.", "The absorption of a small sphere of it in water has no strong, clear peak between 0.5 and 5 eV, but rises to 53 μm² per μm³ by 5 eV. The sphere's plasmon needs ε₁ near −3.5 and a small ε₂.", "From 2.58 eV to 3.90 eV, ε₁ is negative for one polarisation and positive for another, and that is the widest of several such stretches. But to count as hyperbolic it has to be larger in size than ε₂ in both, and no such range is 0.05 eV wide. Within that stretch it comes nearest at 3.72 eV, where ε is −2.7 + 18i along b and 3.8 + 21i at 30° from a."]}, "run_times": {"this_property": ["r²SCAN single point with independent-particle optics (9 atoms, 480 k-points, 240-point k-mesh for the optics, 165 bands, k·p interpolation between the k-points): 92 s on 16 vCPUs (Intel Xeon)."]}}